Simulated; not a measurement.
{"formula": "Sr2FeSbO6", "space_group": "P2_1/c", "property": "altermagnetism and spin splitting", "method": {"name": "r²SCAN+U (U = 2.5 eV on Fe)", "program": "dft", "known_error": "Its classing of a given order agreed with a second analysis for all 137 antiferromagnets in our tests, so it is as sure as the calculated order and structure."}, "notes": ["These values belong to the calculated collinear order, which may well not be the real one, and another order would have others.", "The values leave out spin–orbit coupling.", "The remaining notes are on the crystal's structure and ground state.", "In our tests on oxides, the gap in r²SCAN with a U missed measured ones by 0.5 eV on average, and was about as often too wide as too narrow.", "r²SCAN+U can choose the wrong magnetic order, or give one to a crystal that really has none."], "structure": {"cell": {"a": 5.629, "b": 5.601, "c": 9.712, "beta": 125.43}, "sites": [["Sr", "4e", 0.2474, 0.0091, 0.7498], ["Fe", "2a", 0, 0, 0], ["Sb", "2d", 0.5, 0, 0.5], ["O", "4e", 0.2129, 0.2341, 0.4742], ["O", "4e", 0.2407, 0.738, 0.4742], ["O", "4e", 0.3019, 0.0032, 0.2523]], "relaxed_in": "r²SCAN+U (U = 2.5 eV on Fe)", "starting_structure": "a calculated one from the Alexandria database"}, "values": {"is_altermagnet": false, "largest_spin_moment_within_a_sphere_μB": 4.01, "best_other_order_less_best_altermagnet_meV_per_magnetic_atom": -0.5}, "ground_state": {"method": "r²SCAN+U", "program": "dft", "energy_above_hull_meV_per_atom": 0, "magnetic_order": "antiferromagnetic"}, "notes_on_the_results": {"notes": ["In the calculated order, spins are opposed in 3/5 of the Fe–Fe pairs at 5.60 Å and in all at 5.63 Å. The real crystal's pattern can be another.", "It isn't an altermagnet, since a translation takes one spin's atoms to the other's, which makes the two spins' bands the same at every k-point. Of the orders that were searched, the best altermagnet lies 0.5 meV per Fe higher. That compares the best order of each sort on the structure and k-points of the search's rougher runs, and so leaves out what each gains by relaxing. The two oppose about the same shares of the near pairs of spins, so a list of orders by those shares may show them as one."]}}